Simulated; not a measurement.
{"formula": "YZr5O12", "space_group": "P1", "property": "surface energy and band edges", "of": {"face": "(1 0 1)", "terminations": ["ZrO2, with YZrO2 at 0.22 Å beneath it as cut", "O, with O at 0.26 Å and 2 O at 0.37 Å beneath it as cut"]}, "method": {"name": "r²SCAN on a slab", "program": "dft"}, "notes": ["The cut breaks 13.8 Zr–O (2.11 to 2.32 Å) and 3.5 Y–O (2.27 to 2.54 Å) bonds per nm², for the two new faces together.", "The slab's two sides differ, so its energy and stress are their means, and any pair of numbers is in the order of the terminations.", "The slab is bare and stoichiometric. A learned potential (PET-OMat) chose its cut.", "The remaining notes are on the crystal's structure and ground state.", "Where the moments lie on non-metals, the gap in r²SCAN can be far narrower than a hybrid functional's.", "r²SCAN can choose the wrong magnetic order, or give one to a crystal that really has none."], "caution": "Some of these results are doubtful; see the notes after them.", "values": {"mean_surface_energy_J_per_m2": null, "ionisation_energy_eV": null, "electron_affinity_eV": null}, "structure": {"cell": {"a": 5.208, "b": 6.372, "c": 7.371, "alpha": 107.68, "beta": 90.59, "gamma": 113.01}, "sites": [["Y", "1a", 0, 0, 0], ["Zr", "1a", 0.0631, 0.0391, 0.5143], ["Zr", "1a", 0.346, 0.7063, 0.1787], ["Zr", "1a", 0.3553, 0.6761, 0.6393], ["Zr", "1a", 0.6889, 0.318, 0.839], ["Zr", "1a", 0.6961, 0.3375, 0.3588], ["O", "1a", 0.0029, 0.6427, 0.9738], ["O", "1a", 0.0753, 0.6946, 0.4027], ["O", "1a", 0.2668, 0.974, 0.7522], ["O", "1a", 0.2939, 0.0556, 0.2571], ["O", "1a", 0.3798, 0.399, 0.0015], ["O", "1a", 0.453, 0.3384, 0.6125], ["O", "1a", 0.5006, 0.5799, 0.3836], ["O", "1a", 0.532, 0.7352, 0.9198], ["O", "1a", 0.7491, 0.9858, 0.3006], ["O", "1a", 0.7742, 0.0038, 0.7105], ["O", "1a", 0.804, 0.2677, 0.0912], ["O", "1a", 0.9709, 0.3797, 0.5941]], "relaxed_in": "r²SCAN", "starting_structure": "a calculated one from the Alexandria database", "slab": {"atoms": 216, "thickness_A": 22.0, "surface_cell": {"a": 6.37, "b": 18.14, "gamma": 88.7}}}, "ground_state": {"method": "r²SCAN", "program": "dft", "energy_above_hull_meV_per_atom": 87, "magnetic_order": "ferromagnetic"}, "notes_on_the_results": {"notes": ["As cut, the slab has an electric field inside, from a polar cut or from charge that passes between its sides, and it wasn't relaxed. Another termination of this face needn't have one. Such a field tilts a slab's levels, and makes its energy depend on its thickness. So its figures are unreliable, and none is given as a value.", "The remaining notes are on the crystal's structure and ground state.", "The crystal's relaxation began in space group C2 with 18 atoms in the primitive cell, and didn't keep that symmetry."], "on_the_method": {"known_error": "None applies, since it gives no value."}}, "run_times": {"this_property": ["The learned potential PET-OMat, first guess at the structure, which DFT may not use (72 atoms): 15 s on 4 vCPUs (Intel Xeon).", "The learned potential PET-OMat, screening and relaxations of candidate slabs, 9 runs: from 8 s (at most 96 atoms) to 5.4 min (at most 200 atoms, 1 face) on 16 vCPUs, summing to 24 min.", "r²SCAN single point, 17 runs (spin-polarised): from 1.8 min (144 atoms, 6 k-points, cell with vacuum) to 17 min (216 atoms, 10 k-points, cell with vacuum) on 16 vCPUs, summing to 2.1 h.", "r²SCAN single point, 10 runs (spin-polarised): from 7.3 min (72 atoms, 336 k-points) to 27 min (216 atoms, 27 k-points, cell with vacuum) on 32 vCPUs (Intel Xeon), summing to 2.5 h.", "r²SCAN relaxation in a fixed cell (144 atoms, 6 k-points, spin-polarised, cell with vacuum, 10 steps): 11 min on 16 vCPUs (Intel Xeon).", "r²SCAN relaxation in a fixed cell, 2 runs (15 k-points, spin-polarised, cell with vacuum): 15 min (144 atoms, 6 steps) and 50 min (216 atoms, 12 steps) on 32 vCPUs (Intel Xeon).", "HSE06 single point with band energies (18 atoms, 48 k-points, bands at 3 k-points, spin-polarised): 1.8 min on 16 vCPUs (Intel Xeon).", "r²SCAN single point with band energies, 2 runs (18 atoms, bands at 1 k-point, spin-polarised): 11 s (48 k-points) and 22 s (112 k-points) on 16 vCPUs (Intel Xeon).", "HSE06 single point (144 atoms, 6 k-points, spin-polarised, cell with vacuum): 21 min on 32 vCPUs (Intel Xeon).", "Together these used 169 vCPU-hours.", "These runs were for 7 cuts of its faces together."]}}